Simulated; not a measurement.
{"formula": "Zr3Ni4Bi2Sb2", "space_group": "I-42m", "property": "elastic stiffness", "method": {"name": "r²SCAN, from the stresses under strains of about 1% with the atoms relaxed, at 0 K", "program": "dft", "known_error": "In our tests of r²SCAN on semiconductors and insulators without moments, the bulk modulus was typically 6% from the measured one (167 crystals), and the shear modulus 4%, mostly too high (57)."}, "notes": ["The constants are the independent ones, in Voigt's notation, with x along a and y in the plane of a and b.", "The first three moduli are a polycrystal's, as Hill's means of Reuss's and Voigt's bounds, and they give the sound speeds and the Debye temperature. The hydrostatic bulk modulus is a single crystal's, in the limit of zero pressure. The minimum conductivity is Cahill's estimate of what vibrations alone would carry in the same solid fully disordered, at high temperature, and isn't the crystal's.", "An elastically stable crystal can still have unstable vibrations.", "The values leave out spin–orbit coupling.", "The remaining notes are on the crystal's structure and ground state.", "Without spin–orbit coupling, the gap in r²SCAN of a compound of Pb, Bi or Po can be far wider than the real one, as it is in PbTe and Bi₂Te₃."], "values": {"bulk_modulus_GPa": 110, "shear_modulus_GPa": 63.1, "young_modulus_GPa": 159, "poisson_ratio": 0.26, "elastically_stable": true, "elastic_constants_GPa": {"C11": 208, "C12": 65.1, "C13": 61.6, "C33": 198, "C44": 56.1, "C66": 63.1}, "density_g_per_cm3": 8.5, "hydrostatic_bulk_modulus_GPa": 110, "bulk_modulus_bounds_GPa": [110, 110], "shear_modulus_bounds_GPa": [62.8, 63.5], "universal_anisotropy_index": 0.06, "bulk_over_shear_modulus": 1.74, "young_moduli_along_x_y_z_GPa": [178, 178, 170], "linear_compressibilities_along_x_y_z_per_TPa": [2.93, 2.93, 3.23], "longitudinal_sound_speed_km_per_s": 4.78, "transverse_sound_speed_km_per_s": 2.72, "mean_sound_speed_km_per_s": 3.03, "debye_temperature_K": 328, "minimum_lattice_thermal_conductivity_W_per_m_K": 0.75}, "structure": {"cell": {"a": 6.12, "c": 12.205}, "sites": [["Zr", "2a", 0, 0, 0], ["Zr", "4d", 0, 0.5, 0.25], ["Ni", "8i", 0.2379, 0.2379, 0.1334], ["Bi", "4c", 0, 0.5, 0], ["Sb", "4e", 0, 0, 0.2619]], "relaxed_in": "r²SCAN", "starting_structure": "a calculated one from the Open Quantum Materials Database"}, "ground_state": {"method": "r²SCAN", "program": "dft", "energy_above_hull_meV_per_atom": 0, "magnetic_order": "none"}, "run_times": {"this_property": ["r²SCAN relaxation in a fixed cell for the elastic constants, 5 runs (11 atoms, 245 k-points): from 11 s (1 step) to 47 s (4 steps) on 16 vCPUs (AMD EPYC), summing to 2.6 min."]}}